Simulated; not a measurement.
{"formula": "Zr3Te", "space_group": "P4_2/n", "property": "relaxed structure and formation energy", "method": {"name": "r²SCAN", "program": "dft", "known_error": "On compounds other than oxides and halides in our tests, it missed measured formation enthalpies by 0.06 eV per atom and volumes by 1.6% on average. Its competing phases and elements may have used any of our builds. Put on one zero, their energies agreed within 0.13 meV per atom in nine of ten, but about one magnetic run in fifty ended in another state."}, "notes": ["A learned potential took the relaxation's first steps, and DFT finished it. No distortion of lower symmetry was looked for, except any that an order of spins or orbitals brings, so the crystal may be unstable against one.", "The values with spin–orbit coupling rest on a further run, with no atom moved. All the others leave it out.", "The hull is built from a list of measured and predicted phases of these elements, in the same method. Most of those were relaxed by a learned potential and then loosely by DFT, which in a few left the potential's cell as it was.", "In our tests the cohesive energies of 22 transition metals missed by 0.4 eV per atom on average, and a compound carries its elements' errors in proportion.", "The states at the Fermi level are averaged over about 0.1 eV.", "A label such as Zr1 counts that element's sites, in the structure's order.", "The formation energy is relative to ω-Zr (lower in r²SCAN than its usual form) and trigonal Te."], "values": {"formation_energy_eV_per_atom": -0.564, "energy_above_hull_meV_per_atom": 13, "cohesive_energy_eV_per_atom": 5.4, "band_gap_eV": 0.0, "states_at_fermi_level_per_eV_per_atom": 0.75, "unenhanced_sommerfeld_coefficient_mJ_per_K2_per_mol_of_atoms": 1.76, "density_g_per_cm3": 7.28, "volume_Å3_per_atom": 22.9, "magnetic_order": "none", "formation_energy_with_spin_orbit_eV_per_atom": -0.559, "band_gap_with_spin_orbit_eV": 0.0, "states_at_fermi_level_with_spin_orbit_per_eV_per_atom": 0.75, "dimensions_of_bonding": 3, "is_polar": false, "nearest_neighbours_Å": {"Zr–Te": 2.86}, "neighbours": {"Zr1": "3 Te (1 at 2.86, 1 at 2.94 and 1 at 3.04 Å) and 10 Zr at 3.14 to 3.56 Å", "Zr2": "4 Te at 2.90 to 2.96 Å and 8 Zr at 3.14 to 3.48 Å", "Zr3": "2 Te at 2.90 and 2.94 Å and 12 Zr at 2.94 to 3.56 Å", "Te": "9 Zr at 2.86 to 3.04 Å"}, "lowest_mixture_of_other_formulas": [{"formula": "Zr2Te", "space_group": "Pnnm", "share_of_atoms": 0.75, "formation_energy_eV_per_atom": -0.743, "structure_is_by_analogy": true}, {"formula": "Zr", "share_of_atoms": 0.25}], "energy_above_that_mixture_meV_per_atom": -7}, "structure": {"origin_choice": 2, "cell": {"a": 11.282, "c": 5.756}, "sites": [["Zr", "8g", 0.0354, 0.5643, 0.238], ["Zr", "8g", 0.1038, 0.2268, 0.0415], ["Zr", "8g", 0.1495, 0.6671, 0.7056], ["Te", "8g", 0.0454, 0.2144, 0.5423]], "relaxed_in": "r²SCAN", "before_relaxation": {"source": "a calculated one from the Alexandria database", "space_group": "P4_2/n", "origin_choice": 2, "cell": {"a": 11.297, "c": 5.759}, "sites": [["Zr", "8g", 0.035, 0.5638, 0.2393], ["Zr", "8g", 0.1037, 0.2268, 0.0396], ["Zr", "8g", 0.1501, 0.6668, 0.7061], ["Te", "8g", 0.045, 0.2148, 0.5407]]}}, "notes_on_the_results": {"notes": ["Through its 3 Te, Zr1 shares edges with 3 Zr, and corners with 18 Zr (Zr–Te–Zr 65 to 135°). Through its 4 Te, Zr2 shares edges with 7 Zr, and corners with 18 Zr (Zr–Te–Zr 65 to 154°). Through its 2 Te, Zr3 shares corners with 16 Zr (Zr–Te–Zr 66 to 147°).", "The crystal lies 13 meV per atom above another structure of this formula, one from the Materials Project in space group I-4. That structure has a formation energy of −0.577 eV per atom and 23.0 Å³ per atom, and is listed with 16 atoms in its primitive cell. On its own mesh of k-points, that structure's gap is zero in r²SCAN. The Materials Project or the COD lists a sample in that space group.", "No lower state came from starting with parallel or opposed spins."]}, "run_times": {"relaxation_and_ground_state": ["The learned potential PET-MAD, first guess at the structure, which DFT may not use (32 atoms): 14 s on 4 vCPUs (AMD EPYC).", "r²SCAN single point (32 atoms, 12 k-points, spin-polarised): 82 s on 4 vCPUs (Intel Xeon).", "r²SCAN single point, 14 runs: from 10 s (32 atoms, 54 k-points, light settings) to 58 s (32 atoms, 54 k-points, spin-polarised, light settings) on 16 vCPUs, summing to 7.6 min.", "r²SCAN relaxation (32 atoms, 72 k-points, 6 steps): 30 s on 16 vCPUs (AMD EPYC).", "r²SCAN single point with band energies (32 atoms, 72 k-points, bands at 71 k-points): 43 s on 16 vCPUs (AMD EPYC).", "r²SCAN single point with density of states (32 atoms, 45 k-points, 360-point k-mesh for the density of states): 38 s on 16 vCPUs (AMD EPYC).", "r²SCAN+SOC single point with density of states (32 atoms, 45 k-points, 360-point k-mesh for the density of states): 2.0 min on 16 vCPUs (AMD EPYC).", "Together these used 3.2 vCPU-hours."]}}